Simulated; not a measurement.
{"formula": "FeAl3", "space_group": "Cmcm", "property": "electric field gradients and quadrupole couplings", "method": {"name": "r²SCAN", "program": "dft", "known_error": "In our tests on 74 crystals, none a known magnet or with a U, 83 quadrupole couplings lay typically 10% from the measured ones, but small ones can be far off, and in four salts with nearly degenerate d orbitals Fe's Mössbauer splittings were mostly 1.6 to 3 times too large."}, "notes": ["The gradients are for atoms at rest. Vzz is the tensor's principal value of largest size. A coupling is the size of eQVzz/h, for the isotope's tabulated quadrupole moment Q (Stone, IAEA, INDC(NDS)-0833, 2021). A site's number counts its element's sites in the structure's order.", "The gradients are those of the magnetic state, whose order, uneven filling of the orbitals or slight distortion can give a site a gradient or an asymmetry that the structure's symmetry forbids. Where it makes a site's atoms differ, the largest is given. An NQR line leaves out the hyperfine field of that order, which would split it.", "The remaining notes are on the crystal's structure and ground state.", "The crystal's structure is within 0.1 Å of space group P6_3/mmc.", "r²SCAN puts the magnetic metals Cr, Fe and Co too low in energy beside many of their compounds, so one that has been made can seem unstable, most of all where that element is among its competing phases.", "r²SCAN can give a metal moments that are too large, or that the real one lacks, and can choose the wrong order."], "caution": "Some of these results are doubtful; see the notes after them.", "structure": {"cell": {"a": 4.135, "b": 7.071, "c": 7.699}, "sites": [["Fe", "4c", 0, 0.1645, 0.25], ["Al", "4c", 0, 0.4995, 0.25], ["Al", "8f", 0, 0.1669, 0.5771]], "relaxed_in": "r²SCAN", "starting_structure": "a calculated one from the Alexandria database"}, "values": {"sites": {"Fe": {"Vzz_1e21_V_per_m2": -1.4, "asymmetry": 0.45}, "Al1": {"Vzz_1e21_V_per_m2": 5.1, "asymmetry": 0.08, "Vzz_axis": "along c", "isotope": "27Al", "quadrupole_coupling_size_MHz": 18.1, "highest_NQR_line_MHz": 5.42}, "Al2": {"Vzz_1e21_V_per_m2": -1.23, "asymmetry": 0.06, "Vzz_axis": "along c (along its bonds to Al and Fe)", "isotope": "27Al", "quadrupole_coupling_size_MHz": 4.37, "highest_NQR_line_MHz": 1.31}}}, "ground_state": {"method": "r²SCAN", "program": "dft", "energy_above_hull_meV_per_atom": 28, "magnetic_order": "antiferromagnetic"}, "notes_on_the_results": {"notes": ["By Löwdin's projections, Al1's p orbital along the axis of Vzz holds 0.56 electrons, and the two across it 0.79 each on average; Al2's p orbital along the axis of Vzz holds 0.80 electrons, and the two across it 0.73 each on average. These counts move charge from anions to cations, so they compare only between sites with like neighbours, and to about 0.03 electron. In our tests such counts followed large changes of a gradient, but not always those of about 10%.", "At Fe, a coarser mesh of k-points may change the gradient by up to a quarter, or by 0.04 × 10²¹ V/m² where it is small.", "The remaining notes are on the crystal's structure and ground state.", "The crystal's relaxation moved far from the starting structure.", "The crystal's relaxation began in space group Pnma with 16 atoms in the primitive cell, and ended within 0.03 Å of the higher symmetry of space group Cmcm.", "Another structure of this formula, one built by analogy with a form of FeGa₃, in space group P4_2/mnm, lies 9 meV per atom below the crystal."]}, "run_times": {"this_property": ["r²SCAN single point with electric field gradients, 2 runs (16 atoms, spin-polarised): 60 s (400 k-points) and 1.7 min (792 k-points) on 16 vCPUs (AMD EPYC).", "r²SCAN single point (16 atoms, 400 k-points, spin-polarised): 74 s on 16 vCPUs (AMD EPYC).", "Together these used 63 vCPU-minutes."]}}